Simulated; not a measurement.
{"formula": "Ti2I3Cl", "space_group": "Pmn2_1", "property": "magnetic ordering temperature, exchange couplings and magnons", "method": {"name": "r²SCAN+U+rVV10 (U = 1.4 eV on Ti) fit to collinear orders' energies, with a classical Monte Carlo", "program": "The DFT code and UppASD 6.0.2", "known_error": "On oxides and fluorides with a U it was mostly too low, and came within a quarter of the measured ordering temperature for 7 of 9 in our first test but only 1 of 11 in a second, where it gave 0.1 to 2 times the measured one, and it was far too high for a ferromagnetic iodide."}, "notes": ["These values belong to the calculated collinear order, which may well not be the real one, and another order would have others.", "The couplings are from the energies of collinear orders, with the relaxed crystal held. 19 runs were made, in cells of up to 24 atoms. The k-meshes have 12 to 24 points. The order's distortion, which is averaged out of the structure, is left out of these runs too. It lowers the calculated order, so the model can understate that order's stability and its ordering temperature.", "The model leaves out anisotropy, which can hold a collinear order against a small gain.", "The Curie–Weiss temperature is much rougher than an ordering temperature, and can have the wrong sign where couplings compete.", "A coupling's neighbours are the number of such pairs that an atom of its first site has, on average.", "With the same couplings, quantum spins S would have mean-field and Curie–Weiss temperatures (S + 1)/S times as large as these classical ones.", "With a U the couplings and magnons may still be too strong. Classical spins order too low, which can hide that in the temperature.", "An element's sites are numbered as they come in the structure.", "The values leave out spin–orbit coupling.", "The remaining notes are on the crystal's structure and ground state.", "In our tests on five chlorides and bromides, the gap in r²SCAN with a U was up to 1.5 eV too narrow.", "r²SCAN+U+rVV10 can choose the wrong magnetic order, or give one to a crystal that really has none."], "caution": "Some of these results are doubtful; see the notes after them.", "structure": {"cell": {"a": 4.082, "b": 7.043, "c": 13.564}, "sites": [["Ti", "2a", 0, -0.079, 0], ["Ti", "2a", 0, 0.5972, 0.4979], ["I", "2a", 0, 0.2535, 0.3755], ["I", "2a", 0, 0.5803, 0.1233], ["I", "2a", 0, 0.9233, 0.6294], ["Cl", "2a", 0, 0.2433, 0.9081]], "relaxed_in": "r²SCAN+U+rVV10 (U = 1.4 eV on Ti)", "starting_structure": "a calculated one from the Open Quantum Materials Database"}, "values": {"neel_temperature_K": null, "mean_field_temperature_K": null, "curie_weiss_temperature_K": -80, "model_keeps_the_order": false, "magnon_bandwidth_meV": null, "mean_spins_with_what_they_induce_μB": {"Ti1": 2.0, "Ti2": 2.0}, "chief_couplings": [{"pair": "Ti1–Ti2", "distance_Å": 3.96, "neighbours": 2, "spins": "half opposed", "J_meV": -5.06}, {"pair": "Ti1–Ti2", "distance_Å": 4.18, "neighbours": 2, "spins": "half opposed", "J_meV": -1.81}, {"pair": "Ti1–Ti2", "distance_Å": 7.13, "neighbours": 1, "spins": "opposed", "J_meV": 0.08}, {"pair": "Ti1–Ti1", "distance_Å": 4.08, "neighbours": 2, "spins": "opposed", "J_meV": -5.55}, {"pair": "Ti1–Ti1", "distance_Å": 7.04, "neighbours": 2, "spins": "opposed", "J_meV": -0.39}, {"pair": "Ti1–Ti1", "distance_Å": 7.17, "neighbours": 4, "spins": "half opposed", "J_meV": 0.05}, {"pair": "Ti2–Ti2", "distance_Å": 4.08, "neighbours": 2, "spins": "opposed", "J_meV": -0.75}, {"pair": "Ti2–Ti2", "distance_Å": 7.04, "neighbours": 2, "spins": "opposed", "J_meV": -0.53}]}, "ground_state": {"method": "r²SCAN+U+rVV10", "program": "dft", "energy_above_hull_meV_per_atom": 27, "magnetic_order": "antiferromagnetic"}, "notes_on_the_results": {"notes": ["They are fitted to E = −Σ J e·e over pairs of unit vectors, so a positive J favours parallel spins. There are 10 couplings, out to 7.2 Å, which take in those of longer bonds. Of the couplings, 2 are too small to tell from none, and taken as none. The fit has no separate term for 2 bonds within that reach, the shortest at 7.00 Å, so their couplings are either missing or taken in by others. The fit misses the energies by 0.05 meV per spin, where those energies span 14 meV per spin.", "All of one atom's couplings add up to: Ti1 +11.8, Ti2 +2.47 meV. In such a sum each counts as positive where it favours this order. In the model, parallel spins lie 14 meV per spin above this order, with the structure held.", "Cooled in UppASD, the model ends in a spiral or canted state, 1.0 meV per spin below this order. That gain is 22.0% of the cooled state's energy. In that state the Ti1–Ti2 pairs at 3.96 Å that are parallel in this order have a mean cosine of −0.50, and the Ti1–Ti1 pairs at 4.08 Å that are opposed in this order have a mean cosine of −0.50.", "In a classical Monte Carlo (UppASD) the cooled state orders at 5.3 K, against 46 K in mean field. Since that state isn't the collinear order that was calculated, neither of its temperatures is given as a value. In one direction its order has next to no stiffness, since its layers or chains are hardly coupled or since couplings cancel, and a lone layer or chain of such spins never quite orders. So the Monte Carlo's figure is only an estimate: the temperature at which the order spreads across the finite sample that was simulated, or across one of its layers. Whether and where the real crystal orders would depend on its anisotropy and on quantum fluctuations, which are left out.", "The remaining notes are on the crystal's structure and ground state.", "The crystal's relaxation moved far from the starting structure.", "In its magnetic order, a distortion shifts atoms by up to 0.02 Å, which is averaged out in the structure that is given."]}, "run_times": {"this_property": ["r²SCAN+U+rVV10 single point, 8 runs (24 atoms, spin-polarised): from 27 s (12 k-points) to 88 s (18 k-points) on 16 vCPUs (Intel Xeon), summing to 6.5 min.", "r²SCAN+U+rVV10 single point, 11 runs (spin-polarised): from 67 s (12 atoms, 24 k-points) to 2.9 min (24 atoms, 12 k-points) on 4 vCPUs (Intel Xeon), summing to 20 min.", "UppASD, classical Heisenberg Monte Carlo temperature scan with the model's ground state (8 spins and 44 couplings per cell, supercells of some thousands of spins): 48 s on 16 vCPUs (Intel Xeon).", "Together these used 3.3 vCPU-hours."]}}